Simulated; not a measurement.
{"what": "The passage of one Ti atom through monolayer 1H-NbS₂ with one S vacancy in the upper face.", "series": ["Metals through monolayer 1H-NbS₂ with one S vacancy in the upper face (the metal changes)", "Ti through openings in monolayer 1H-NbS₂ (the opening changes)", "Ti through sheets with one chalcogen vacancy in the upper face (the sheet changes)"], "method": "Plane-wave PAW DFT in our DFT code, with a smooth cutoff about 360 eV, Gaussian smearing of 0.1 eV, a dipole correction and a search for lower electronic states at each minimum and top. Structures, and every value that names no other method, are from rev-vdW-DF2 on a shifted 2×2 k-mesh, at its own lattice constant. The values of r²SCAN+rVV10, RPBE are single points at those structures, and not their own minima or saddles. RPBE has no dispersion. In our tests r²SCAN+rVV10 made cells of this sheet magnetic with no guest, which is probably false and makes that method's values noisy. Each value under energies includes the change that rev-vdW-DF2 gave on a shifted 4×4 k-mesh. The periodic cell is neutral, with one guest, and the sheet free-standing, with no substrate, metal film or field. Energies are static, with no zero-point or thermal terms, and with collinear spin and no spin–orbit coupling.", "search": "The learned potential PET-MAD-S 1.6 proposed the structures: it dropped the atom on up to ten spots of each face (or of one, where they're alike) and put it at 16 random places in the sheet, all within 2.5 Å of the defect's middle, and relaxed 14 ways through, of which 3 had their minima relaxed in DFT. The minima and tops given here were then relaxed in rev-vdW-DF2, with every atom free and the cell fixed, the tops by a climbing elastic band. The atom was also dropped into the widest channel in rev-vdW-DF2 itself. The path is the lowest over all those hops, which may be joined through copies by symmetry. Hops that looked far lower than the highest weren't climbed. No path was tried on which the atom stays behind in place of one of the sheet's, so a lower route may exist.", "lab_check": "The barriers are unchecked, as we found no measured one for a metal's passage through a known opening. Against related measurements, mostly on supported sheets or bulk crystals, r²SCAN+rVV10 missed two of our marks. Taking a top under the free atom's energy plus 0.3 eV as passable, it gave 4 of 5 reported outcomes (3 of them inferred with DFT's help), but not the only one that was blocked, Au at bilayer silica. For K on graphene it gave a binding 46% (0.46 eV) stronger, and a height just over 7% lower, than those on graphite, against marks of 25% and 7%. It met our marks on 6 bond lengths in graphene's holes (1.2% off on average; 4 are EXAFS fits of N-doped carbon powders) and on adatoms' sites and magnetism (5 of 6 right, but not Co's site).", "known_errors": "The search can miss a lower path or minimum. A second one, with other random starts and twice the effort, moved 5 of 58 random cases' barriers by over 0.1 eV: one down by 0.4 eV (53%), and four up by 8 to 14%. Another learned potential led DFT to a barrier over 0.1 eV lower in 2 of 27 (by 4 to 5%), and to such a deeper minimum in 1 of 28 (by 7% of its binding). Cells about twice as large moved 10 barriers by 0.05 eV on average (1.5% of their mean, but 45% of the smallest), and their binding energies by up to 7%, though the cases that depend most on the k-mesh weren't among them. In 4 cases VASP, on the same structures, differed by up to 0.02 eV in the barrier (at most 8%) and up to 0.13 eV in the binding energy (29% of that one).", "definitions": "A minimum counts if the guest has pulled none of the sheet's atoms from its place and lies within 3.3 Å of the defect's axis, or else only where no other was found. A landing is the lowest such one that an atom dropped from that side relaxed into, which can lie within the sheet, or at which the proposed paths stopped at over 2.1 Å from the middle on that side, if the way from there has the same top. A barrier is the path's top over that landing, so it leaves out the energy to get away again afterwards. The binding energy is the free atom's and the empty sheet's, less that of the deepest minimum that counts, which needn't lie on the path. A height is over the sheet's middle plane, as that lies about the atom. The solid metal is hcp Ti.", "empty_sheet": {"cell": "Nb16S31", "unstrained_lattice_constant_A": 3.332, "faces_are_alike": false, "widest_straight_channel_radius_to_the_nuclei_A": 1.91, "cell_moment_muB": {"rev-vdW-DF2": 0.0, "r²SCAN+rVV10": 0.02, "RPBE": 0.0}, "work_function_of_the_upper_face_eV": 6.08, "about": "This is the lowest form that was found from starts near the plain cut. One whose atoms have hopped to other sites could be lower.", "largest_move_as_the_opening_relaxed_A": 0.56}, "free_atom_moment_muB": {"rev-vdW-DF2": 3.47, "r²SCAN+rVV10": 4.0, "RPBE": 3.67}, "energies": {"barrier_from_above_eV": {"rev-vdW-DF2": 1.46, "r²SCAN+rVV10": 1.5, "RPBE": 1.25}, "barrier_from_below_eV": {"rev-vdW-DF2": 2.0, "r²SCAN+rVV10": 2.12, "RPBE": 1.81}, "binding_energy_eV": {"rev-vdW-DF2": 6.35, "r²SCAN+rVV10": 5.93, "RPBE": 5.72}, "top_over_the_free_atom_eV": {"rev-vdW-DF2": -4.35, "r²SCAN+rVV10": -3.82, "RPBE": -3.91}, "deepest_minimum_over_the_solid_metal_eV": {"rev-vdW-DF2": -0.97}, "top_over_the_solid_metal_eV": {"rev-vdW-DF2": 1.03}, "deepest_minimum_over_an_adatom_on_the_perfect_sheet_eV": {"rev-vdW-DF2": 0.7, "r²SCAN+rVV10": 0.22, "RPBE": 0.55}, "top_over_an_adatom_on_the_perfect_sheet_eV": {"rev-vdW-DF2": 2.7, "r²SCAN+rVV10": 2.34, "RPBE": 2.36}}, "agreement": {"barrier_from_above": "The 3 functionals span 0.25 eV (17% of rev-vdW-DF2's value), and agree on the sign.", "binding_energy": "The 3 functionals span 0.63 eV (10% of rev-vdW-DF2's value), and agree on the sign.", "top_over_the_free_atom": "The 3 functionals span 0.53 eV (12% of rev-vdW-DF2's value), and agree on the sign."}, "rates": {"about": "log₁₀ of the passages a second of an atom at the upper landing, by Arrhenius's law with an assumed, and not calculated, attempt frequency of 10¹³ per second. It leaves out getting away on the far side, and the atom's leaving by easier ways.", "at_100_C": {"rev-vdW-DF2": -6.7, "r²SCAN+rVV10": -7.3, "RPBE": -3.9, "spread_in_decades": 3.4}, "at_400_C": {"rev-vdW-DF2": 2.1, "r²SCAN+rVV10": 1.8, "RPBE": 3.6, "spread_in_decades": 1.9}}, "landing_from_above": {"height_A": 2.07, "nearest_neighbours_A": {"S": [2.29, 2.29], "Nb": [2.74, 2.75, 3.16]}, "guest_hirshfeld_moment_muB": 0.0, "guest_bader_charge_e": 1.01, "largest_move_of_a_sheet_atom_A": 0.7, "cell_moment_muB": {"rev-vdW-DF2": 0.0, "r²SCAN+rVV10": 1.67, "RPBE": 0.75}, "work_function_of_the_upper_face_eV": 5.56}, "landing_from_below": {"height_A": -2.32, "nearest_neighbours_A": {"S": [2.22, 2.25, 2.25], "Nb": [2.99, 3.0, 3.1]}, "guest_hirshfeld_moment_muB": 0.0, "guest_bader_charge_e": 1.39, "largest_move_of_a_sheet_atom_A": 0.36, "cell_moment_muB": {"rev-vdW-DF2": 0.0, "r²SCAN+rVV10": 2.0, "RPBE": 1.63}, "work_function_of_the_upper_face_eV": 6.05}, "top_of_the_path": {"height_A": -0.78, "nearest_neighbours_A": {"S": [2.27, 2.28, 2.33, 2.4], "Nb": [2.97, 3.2, 3.23, 3.42]}, "guest_hirshfeld_moment_muB": 0.0, "guest_bader_charge_e": 1.53, "sheet_bonds_opened": ["Nb–S from 2.38 to 4.07 Å", "Nb–S from 2.43 to 4.36 Å", "Nb–S from 2.50 to 4.55 Å", "Nb–S from 2.49 to 4.59 Å"], "sheet_bonds_made": ["Nb–S from 5.12 to 2.66 Å", "Nb–S from 3.93 to 2.49 Å"], "largest_move_of_a_sheet_atom_A": 2.67, "cell_moment_muB": {"rev-vdW-DF2": 0.0, "r²SCAN+rVV10": 1.89, "RPBE": 0.0}, "work_function_of_the_upper_face_eV": 5.68, "energy_of_bending_the_sheet_alone_eV": 4.31}, "path": {"about": "From above to below, in rev-vdW-DF2, without the finer mesh. Energies count from the landing from above, and the images' include the smearing's entropy.", "steps": [{"minimum_eV": 0.0, "height_A": 2.07, "nearest_neighbours_A": {"S": [2.29, 2.29], "Nb": [2.74, 2.75, 3.16]}}, {"hop": "climbed", "top_eV": 0.48, "images_height_A": [2.07, 2.07, 1.98, 1.83, 1.6, 1.55, 1.58], "images_eV": [0.01, 0.04, 0.29, 0.51, 0.27, 0.13, 0.1], "images_cell_moment_muB": [0, 0, 0, 0, 0, 0, 0]}, {"minimum_eV": 0.1, "height_A": 1.58, "nearest_neighbours_A": {"S": [2.32, 2.33, 2.47], "Nb": [2.77, 2.8, 3.17]}}, {"hop": "climbed", "top_eV": 1.09, "images_height_A": [1.58, 1.49, 1.46, 1.27, 0.93], "images_eV": [0.1, 0.28, 1.1, 0.95, 0.46], "images_cell_moment_muB": [0, 0, 0, 0, 0]}, {"minimum_eV": 0.44, "height_A": 0.93, "nearest_neighbours_A": {"S": [2.25, 2.44, 2.47, 2.52, 2.74], "Nb": [2.87, 2.91, 3.11, 3.34]}}, {"hop": "climbed", "top_eV": 1.48, "images_height_A": [0.93, 0.78, 0.6, 0.14, -0.09, -0.4, -0.78, -1.11, -1.17], "images_eV": [0.46, 0.53, 0.56, 0.84, 1.21, 1.33, 1.49, 1.37, 1.09], "images_cell_moment_muB": [0, 0, 0, 0, 0, 0, 0, 0, 0]}, {"minimum_eV": 1.05, "height_A": -1.17, "nearest_neighbours_A": {"S": [2.26, 2.31, 2.37, 2.45, 2.68], "Nb": [2.73, 3.05, 3.25, 3.27]}}, {"hop": "climbed", "top_eV": 1.37, "images_height_A": [-1.17, -1.09, -1.04, -1.15, -1.33, -1.43, -1.3, -0.99, -0.89], "images_eV": [1.09, 1.3, 1.33, 1.11, 1.39, 0.6, 0.84, 0.95, 0.52], "images_cell_moment_muB": [0, 0, 0, 0, 0, 0, 0, 0, 0], "its_dips_relaxed": [{"minimum_eV": 1.05, "height_A": -1.17, "nearest_neighbours_A": {"S": [2.26, 2.31, 2.37, 2.45, 2.68], "Nb": [2.73, 3.05, 3.25, 3.27]}}, {"minimum_eV": 0.53, "height_A": -1.46, "nearest_neighbours_A": {"S": [2.26, 2.31, 2.34, 2.41], "Nb": [2.71, 3.09, 3.1]}}]}, {"minimum_eV": 0.49, "height_A": -0.89, "nearest_neighbours_A": {"S": [2.3, 2.32, 2.33, 2.5, 2.57], "Nb": [2.81, 3.12, 3.17, 3.43]}}, {"hop": "climbed", "top_eV": 0.97, "images_height_A": [-0.89, -0.9, -0.89, -1.1, -1.32, -1.46], "images_eV": [0.52, 0.67, 0.82, 0.99, 0.81, 0.54], "images_cell_moment_muB": [0, 0, 0, 0, 0, 0]}, {"minimum_eV": 0.53, "height_A": -1.46, "nearest_neighbours_A": {"S": [2.26, 2.31, 2.34, 2.41], "Nb": [2.71, 3.08, 3.1]}}, {"hop": "climbed", "top_eV": 1.26, "images_height_A": [-1.46, -1.38, -1.31, -1.61, -2.04, -2.33], "images_eV": [0.54, 0.69, 0.84, 1.25, 1.1, 0.7], "images_cell_moment_muB": [0, 0, 0, 0, 0, 0]}, {"minimum_eV": 0.7, "height_A": -2.33, "nearest_neighbours_A": {"S": [2.23, 2.31, 2.33], "Nb": [2.63]}}, {"hop": "climbed", "top_eV": 0.92, "images_height_A": [-2.33, -2.29, -2.2, -2.14, -2.27, -2.32], "images_eV": [0.7, 0.79, 0.92, 0.62, -0.28, -0.51], "images_cell_moment_muB": [0, 0, 0, 0, 0, 0]}, {"minimum_eV": -0.51, "height_A": -2.32, "nearest_neighbours_A": {"S": [2.22, 2.25, 2.25], "Nb": [2.99, 3.0, 3.1]}}], "crosses_this_far_from_the_axis_A": 2.0, "higher_paths_tops_eV": [1.81, 1.83]}, "structures": {"about": "Cartesian positions in Å, from rev-vdW-DF2, of the guest and of 24 of the sheet's atoms about its way.", "cell": [[13.329, 0.0, 0.0], [-6.664, 11.543, 0.0], [0.0, 0.0, 17.0]], "empty": ["Nb -1.89 1.09 -0.05", "S 0.00 0.00 -1.00", "Nb -3.37 3.80 0.00", "S -1.65 2.89 1.57", "S -1.70 2.93 -1.62", "Nb 0.01 -2.19 -0.06", "S 1.67 -2.87 1.56", "S 1.69 -2.93 -1.63", "Nb 1.90 1.09 -0.06", "S 3.32 -0.01 1.56", "S 3.38 0.00 -1.63", "Nb 0.00 3.83 -0.02", "S 1.65 2.88 1.57", "S 1.69 2.93 -1.63", "S 0.00 5.74 1.56", "S 0.00 5.76 -1.57", "Nb 3.33 -1.92 -0.03", "Nb 3.37 3.80 0.00", "Nb -4.98 1.02 0.00", "S -3.33 -0.01 1.57", "S -3.38 0.00 -1.62", "Nb -3.31 -1.92 -0.02", "S -1.67 -2.87 1.57", "S -1.69 -2.93 -1.63"], "landing_from_above": ["Ti -0.01 1.38 2.02", "Nb -1.62 0.94 -0.16", "S 0.00 -0.03 -1.70", "Nb -3.35 3.86 0.03", "S -1.72 2.84 1.61", "S -1.67 2.92 -1.56", "Nb 0.00 -1.95 -0.11", "S 1.61 -2.81 1.53", "S 1.67 -2.90 -1.61", "Nb 1.61 0.94 -0.15", "S 3.18 -0.01 1.53", "S 3.37 0.00 -1.61", "Nb 0.00 3.84 0.04", "S 1.71 2.83 1.62", "S 1.66 2.92 -1.56", "S 0.00 5.74 1.61", "S 0.00 5.76 -1.54", "Nb 3.32 -1.92 -0.04", "Nb 3.34 3.86 0.03", "Nb -4.95 0.96 0.03", "S -3.18 -0.02 1.53", "S -3.37 -0.01 -1.61", "Nb -3.30 -1.92 -0.04", "S -1.61 -2.81 1.53", "S -1.67 -2.90 -1.61"], "landing_from_below": ["Ti -0.01 1.79 -2.36", "Nb -1.77 1.04 -0.07", "S 0.00 -0.17 -1.31", "Nb -3.37 3.87 0.02", "S -1.64 2.86 1.51", "S -1.80 2.98 -1.69", "Nb 0.01 -2.11 0.05", "S 1.69 -2.87 1.62", "S 1.67 -2.94 -1.56", "Nb 1.78 1.04 -0.07", "S 3.27 0.01 1.56", "S 3.34 0.00 -1.63", "Nb 0.00 3.89 -0.08", "S 1.64 2.86 1.51", "S 1.79 2.98 -1.69", "S 0.00 5.73 1.54", "S 0.00 5.80 -1.61", "Nb 3.30 -1.90 -0.01", "Nb 3.37 3.86 0.02", "Nb -4.97 0.96 0.00", "S -3.27 0.01 1.55", "S -3.34 0.00 -1.63", "Nb -3.29 -1.90 -0.01", "S -1.68 -2.88 1.61", "S -1.66 -2.94 -1.56"], "top_of_the_path": ["Ti -0.85 2.11 -0.81", "Nb -3.86 0.87 -1.84", "S 0.04 0.03 -1.03", "Nb -3.38 3.95 -0.11", "S -1.57 2.92 1.25", "S -2.36 2.76 -2.37", "Nb 0.15 -2.13 -0.06", "S 1.70 -2.87 1.62", "S 1.79 -2.95 -1.59", "Nb 1.97 0.90 0.19", "S 3.46 -0.08 1.75", "S 3.45 0.08 -1.47", "Nb 0.45 4.13 0.94", "S 1.94 2.69 2.03", "S 1.39 2.93 -1.13", "S 0.06 6.18 1.96", "S -0.01 5.58 -1.15", "Nb 3.39 -1.92 0.06", "Nb 3.38 3.80 0.19", "Nb -5.23 1.21 0.56", "S -3.01 0.23 0.32", "S -3.24 -1.00 -2.94", "Nb -3.28 -2.08 -0.58", "S -1.69 -2.70 1.36", "S -1.43 -3.09 -1.75"]}, "run_times": ["relaxation with rev-vdW-DF2 in our DFT code (3 atoms): 11 s on 8 vCPUs (AMD EPYC).", "starting structures, relaxed by the learned potential PET-MAD-S 1.6 (47 atoms): 49 s on 4 vCPUs (AMD EPYC).", "rev-vdW-DF2 relaxations in our DFT code, with searches for lower electronic states, 32 runs (47 to 48 atoms): 53 to 279 s each on 16 vCPUs (AMD EPYC, Intel Xeon).", "a search for resting places and paths, by the learned potential PET-MAD-S 1.6 (48 atoms): 1,233 s on 8 vCPUs (AMD EPYC).", "rev-vdW-DF2 climbing elastic band in our DFT code, with a search for lower electronic states at its top, 11 runs (48 atoms): 200 to 540 s each on 16 vCPUs (AMD EPYC, Intel Xeon).", "single points in our DFT code, with searches for lower electronic states, by rev-vdW-DF2, r²SCAN+rVV10, RPBE, 5 runs (1 to 48 atoms): 110 to 2,001 s each on 16 vCPUs (AMD EPYC, Intel Xeon).", "single points in our DFT code, with searches for lower electronic states, by rev-vdW-DF2 (47 atoms): 85 s on 16 vCPUs (AMD EPYC).", "rev-vdW-DF2 single points of the free atom in our DFT code, from 2 starts of its spin, with searches for lower electronic states (1 atoms): 129 s on 8 vCPUs (Intel Xeon).", "r²SCAN+rVV10 single points of the free atom in our DFT code, from 2 starts of its spin, with searches for lower electronic states (1 atoms): 223 s on 8 vCPUs (Intel Xeon).", "RPBE single points of the free atom in our DFT code, from 2 starts of its spin, with searches for lower electronic states (1 atoms): 143 s on 8 vCPUs (Intel Xeon).", "rev-vdW-DF2 relaxation of the solid metal in our DFT code (2 atoms): 12 s on 8 vCPUs (AMD EPYC)."]}